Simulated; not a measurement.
{"material": "amorphous SiO₂/largely crystalline HfO₂ with an oxide layer of 75% W and 25% Mo", "family": "dipole layers between amorphous silica and largely crystalline hafnia", "design": {"dopant": "W", "codopant": "Mo", "share": 25}, "added_cations_1e14_per_cm2": {"Mo": 1.81, "W": 5.44}, "method": "Learned potentials made this structure. NEP89 quenched the two films, and PET-MAD relaxed them, and then, with every mass set to 25 u, melted the middle of the stack at 5000 K, held it at 3200 K for 4.5 ps, cooled it to 1400 K in 9 ps and then to 100 K, and relaxed it. r²SCAN at 500 eV (PAW, Γ point, dipole correction) then relaxed it for up to 12 steps, towards 0.12 eV/Å. Atoms tagged 0 stayed where the potentials put them, and those tagged 2 moved as one body. The undoped stacks' and crystalline oxides' values were calculated beforehand in the DFT code, with the same PAW files. A threshold shift is the vacuum step of a blank, which is the same stack with a layer of HfO₂, less this stack's.", "check_against_measurements": "This method missed its check: for six elements, differences between mean shifts were 0.32 V off, where 0.25 was allowed and predicting no change gives 0.44. That supports a large change's direction, and not its size. The other quantities are unchecked. No measured shift was compared for Mo. No measured shift was compared for W.", "limits": "There is no silicon channel, gate metal or fixed charge, and the layer was put at the interface by hand. The potentials have no explicit long-range electrostatics. PET-MAD's energies favour large dipoles more than r²SCAN's do, so it probably exaggerates differences between layers. The slab's free faces can set its gap. The melt's height is fixed by an assumed volume for each oxide, which the added thickness mostly repeats.", "note": "This is one small glass. Its step scatters from glass to glass by 0.6 to 1.2 V, depending on the layer, so only the mean of many is a prediction. A state's shares are as the DFT code divides it among the atoms, and another division would give other shares.", "zero_of_the_shifts": "The blank only adds HfO₂ to HfO₂, which should shift nothing, yet its vacuum step lies 0.26 ± 0.05 V from that of the stack with no layer, for an unknown cause. So the zero of these shifts is unsure by about that much, and those from the blank were mostly more negative than the measured ones. This layer's mean shift is negative from the blank and positive from the stack with no layer, so the calculation doesn't show which way it moves a threshold.", "threshold_shift_of_all_cells_V": {"mean": -0.197, "standard_error": 0.074, "cells": 125, "mean_from_the_stack_with_no_layer": 0.069}, "r2SCAN": {"vacuum_step_hafnia_less_silica_eV": -1.375, "slab_gap_eV": 2.079, "highest_filled_state_shares": {"O": 0.96, "Si": 0.0, "Hf": 0.04, "Mo": 0.0, "W": 0.0}, "lowest_empty_state_shares": {"O": 0.38, "Si": 0.01, "Hf": 0.01, "Mo": 0.44, "W": 0.16}, "threshold_shift_V": 0.273, "largest_force_left_eV_per_angstrom": 0.11, "dopants": {"Mo": {"effective_coordination_number": 5.02, "oxygen_bond_angstrom": 1.86, "share_of_its_oxygens_on_Si": 0.0, "share_of_its_oxygens_on_Hf": 0.64}, "W": {"effective_coordination_number": 4.27, "oxygen_bond_angstrom": 1.817, "share_of_its_oxygens_on_Si": 0.27, "share_of_its_oxygens_on_Hf": 0.42}}, "Si_O_Si_bridges": 45, "oxygens_on_one_Si": 7, "O_O_bonds": 0}, "structure_from_the_learned_potentials": {"cell_angstrom": [10.5, 10.5, 31.0], "elements": "O Si O Si O O Si Si O Si O Si O O O O Si O O O O Si Si O O O Si O O O O O Si O O O O Si O O O O Si O O Si Si Si O O O Si O O Si O O O O O O Si Si O O O O O Si Si Si Si O O O O O Hf O Hf O Hf O O O O Hf O O O Hf O O O Hf Hf O O O O O Hf O O O Hf O O O O O Hf Hf Hf Hf Hf Hf O O Hf O O O O Hf Hf O Hf O O Hf O Hf O O O O Hf Hf Hf O O O O O O Mo O O W O W O O O O W O Mo O O W O O O O O W O O O O O O O W", "tags": "11000111100000111010100001100110101010001001010000001100100111111111110012121112111122121221121111122122122212211212212221221212222211112212121111111111111111111111111111111111", "positions_angstrom": [[2.756, 0.785, 12.688], [6.541, 2.109, 11.281], [5.775, 4.204, 5.67], [0.482, 7.724, 6.314], [7.397, 4.171, 7.68], [3.046, 4.077, 10.113], [5.568, 8.948, 11.199], [4.818, 8.777, 14.157], [9.087, 3.311, 10.963], [7.151, 4.893, 6.233], [1.87, 5.605, 8.549], [2.647, 4.184, 8.559], [4.549, 8.046, 6.571], [10.038, 4.964, 7.545], [6.789, 2.46, 9.721], [7.148, 5.178, 10.293], [6.564, 6.586, 9.833], [0.224, 9.252, 5.769], [7.846, 7.543, 9.549], [6.677, 8.81, 7.684], [5.045, 1.549, 11.437], [1.114, 0.074, 6.222], [10.056, 5.0, 5.914], [2.691, 8.866, 8.475], [0.391, 0.531, 7.59], [1.099, 4.583, 11.953], [2.255, 3.584, 11.42], [0.072, 7.45, 7.889], [1.223, 1.496, 5.441], [10.266, 5.928, 10.096], [9.16, 9.526, 18.098], [8.544, 4.627, 5.409], [2.687, 9.133, 10.069], [0.797, 4.043, 5.433], [1.639, 2.213, 10.898], [3.434, 2.932, 5.725], [6.7, 9.719, 10.27], [5.918, 7.465, 7.202], [4.088, 4.281, 7.824], [10.306, 6.548, 5.431], [6.606, 5.482, 16.5], [8.363, 1.619, 7.775], [0.286, 5.98, 8.57], [8.89, 5.367, 12.29], [2.669, 10.062, 6.275], [7.929, 4.37, 11.448], [9.507, 0.617, 8.397], [7.537, 9.067, 9.03], [5.611, 6.534, 8.495], [2.092, 7.518, 6.262], [8.942, 9.605, 8.502], [4.738, 3.371, 6.627], [7.802, 1.186, 11.757], [9.751, 1.087, 9.894], [7.131, 2.637, 8.165], [1.788, 3.089, 7.687], [0.311, 6.897, 12.57], [5.706, 2.26, 7.398], [6.842, 6.506, 6.266], [6.754, 3.498, 12.144], [4.183, 9.461, 10.561], [9.273, 1.716, 11.285], [4.009, 1.82, 12.674], [5.708, 7.336, 11.004], [1.068, 7.976, 14.802], [2.221, 7.922, 11.126], [5.639, 9.203, 12.811], [1.651, 10.303, 10.424], [1.401, 0.802, 11.716], [10.383, 5.606, 11.679], [1.808, 2.898, 6.049], [3.081, 8.616, 6.909], [6.719, 1.482, 16.376], [2.018, 9.025, 25.587], [0.237, 8.411, 20.077], [5.518, 9.023, 25.583], [5.594, 5.471, 21.907], [9.065, 4.221, 20.289], [5.254, 3.786, 18.552], [3.769, 2.626, 25.149], [1.61, 9.577, 18.135], [3.719, 6.756, 21.451], [4.331, 2.999, 15.801], [3.881, 5.138, 20.157], [3.771, 4.095, 23.758], [7.27, 4.094, 23.767], [8.948, 9.45, 20.239], [2.027, 6.582, 25.531], [2.05, 7.958, 21.772], [0.268, 4.098, 23.77], [7.267, 2.621, 25.153], [3.338, 8.32, 13.572], [5.558, 0.428, 21.922], [9.017, 6.581, 25.538], [1.98, 4.116, 20.384], [2.072, 9.313, 20.219], [5.335, 2.885, 21.313], [0.237, 3.094, 20.02], [1.985, 5.461, 21.937], [2.022, 3.774, 25.579], [7.272, 1.369, 23.567], [7.212, 6.965, 21.48], [3.776, 6.624, 23.572], [0.26, 1.372, 23.572], [8.991, 5.487, 21.868], [5.521, 5.213, 24.055], [0.266, 9.344, 23.773], [7.271, 6.622, 23.576], [6.256, 9.82, 17.874], [3.766, 9.344, 23.766], [9.016, 3.773, 25.587], [3.457, 3.182, 17.64], [3.751, 1.418, 21.34], [3.769, 7.875, 25.159], [0.25, 1.645, 21.481], [0.268, 7.877, 25.166], [9.018, 5.214, 24.062], [1.976, 0.186, 21.791], [5.519, 1.33, 25.519], [7.268, 7.874, 25.163], [3.767, 1.369, 23.567], [7.648, 0.508, 19.792], [7.27, 9.341, 23.768], [5.519, 6.58, 25.532], [0.24, 6.939, 21.494], [0.266, 2.626, 25.157], [7.309, 3.174, 20.026], [5.519, 10.457, 24.05], [0.27, 6.624, 23.581], [9.016, 9.025, 25.591], [2.016, 10.461, 24.055], [5.515, 3.772, 25.579], [5.299, 8.896, 19.523], [1.833, 4.415, 18.202], [9.011, 2.731, 21.74], [2.028, 2.7, 21.826], [2.016, 1.334, 25.523], [9.016, 10.461, 24.056], [7.263, 1.56, 21.395], [2.021, 5.214, 24.057], [5.381, 7.973, 21.421], [9.014, 1.331, 25.53], [1.519, 1.952, 17.429], [0.32, 5.622, 19.932], [5.399, 7.401, 18.061], [0.429, 7.124, 17.44], [5.731, 4.316, 20.176], [9.099, 0.204, 21.894], [4.73, 9.985, 15.232], [1.62, 8.124, 12.911], [0.908, 9.662, 12.7], [0.292, 5.246, 17.604], [0.35, 4.821, 15.958], [9.246, 4.566, 18.149], [3.871, 5.276, 16.831], [3.038, 8.058, 16.538], [5.205, 6.436, 16.57], [7.115, 5.567, 19.925], [1.39, 8.439, 16.55], [3.898, 10.392, 19.968], [10.413, 1.266, 12.326], [7.797, 10.429, 17.2], [3.357, 3.312, 12.584], [7.284, 8.334, 19.924], [8.958, 7.992, 21.765], [3.196, 2.573, 19.608], [4.988, 1.596, 13.92], [5.032, 1.308, 15.793], [0.274, 0.504, 19.661], [0.613, 10.161, 16.112], [4.059, 1.127, 17.304], [9.272, 1.368, 17.27], [5.321, 7.458, 14.966], [3.473, 7.897, 19.708], [7.922, 9.643, 15.702], [0.389, 0.655, 17.728]]}, "structure_after_r2SCAN": {"cell_angstrom": [10.5, 10.5, 31.0], "elements": "O Si O Si O O Si Si O Si O Si O O O O Si O O O O Si Si O O O Si O O O O O Si O O O O Si O O O O Si O O Si Si Si O O O Si O O Si O O O O O O Si Si O O O O O Si Si Si Si O O O O O Hf O Hf O Hf O O O O Hf O O O Hf O O O Hf Hf O O O O O Hf O O O Hf O O O O O Hf Hf Hf Hf Hf Hf O O Hf O O O O Hf Hf O Hf O O Hf O Hf O O O O Hf Hf Hf O O O O O O Mo O O W O W O O O O W O Mo O O W O O O O O W O O O O O O O W", "tags": "11000111100000111010100001100110101010001001010000001100100111111111110012121112111122121221121111122122122212211212212221221212222211112212121111111111111111111111111111111111", "positions_angstrom": [[2.777, 0.822, 12.699], [6.55, 2.127, 11.28], [5.775, 4.204, 5.67], [0.482, 7.724, 6.314], [7.397, 4.171, 7.68], [3.043, 4.064, 10.111], [5.585, 8.947, 11.185], [4.894, 8.752, 14.129], [9.108, 3.302, 10.993], [7.151, 4.893, 6.233], [1.87, 5.605, 8.549], [2.647, 4.184, 8.559], [4.549, 8.046, 6.571], [10.038, 4.964, 7.545], [6.804, 2.476, 9.722], [7.167, 5.184, 10.311], [6.569, 6.58, 9.831], [0.224, 9.252, 5.769], [7.844, 7.539, 9.539], [6.677, 8.81, 7.684], [5.046, 1.591, 11.422], [1.114, 0.074, 6.222], [10.056, 5.0, 5.914], [2.691, 8.866, 8.475], [0.391, 0.531, 7.59], [1.141, 4.654, 11.972], [2.268, 3.616, 11.442], [0.072, 7.45, 7.889], [1.223, 1.496, 5.441], [10.262, 5.926, 10.094], [9.338, 9.48, 18.063], [8.544, 4.627, 5.409], [2.705, 9.152, 10.066], [0.797, 4.043, 5.433], [1.609, 2.252, 10.958], [3.434, 2.932, 5.725], [6.713, 9.723, 10.265], [5.918, 7.465, 7.202], [4.088, 4.281, 7.824], [10.306, 6.548, 5.431], [6.736, 5.45, 16.406], [8.363, 1.619, 7.775], [0.286, 5.98, 8.57], [8.917, 5.37, 12.303], [2.669, 10.062, 6.275], [7.956, 4.375, 11.462], [9.507, 0.617, 8.397], [7.537, 9.067, 9.03], [5.611, 6.534, 8.495], [2.092, 7.518, 6.262], [8.942, 9.605, 8.502], [4.738, 3.371, 6.627], [7.798, 1.187, 11.754], [9.757, 1.09, 9.892], [7.131, 2.637, 8.165], [1.788, 3.089, 7.687], [0.298, 6.971, 12.533], [5.706, 2.26, 7.398], [6.842, 6.506, 6.266], [6.777, 3.505, 12.154], [4.201, 9.476, 10.559], [9.276, 1.699, 11.29], [4.033, 1.847, 12.679], [5.708, 7.335, 10.992], [1.144, 7.904, 14.794], [2.242, 7.94, 11.114], [5.701, 9.203, 12.787], [1.687, 10.338, 10.43], [1.417, 0.813, 11.738], [10.398, 5.644, 11.683], [1.808, 2.898, 6.049], [3.081, 8.616, 6.909], [6.894, 1.437, 16.331], [2.184, 8.977, 25.542], [0.395, 8.339, 20.036], [5.684, 8.975, 25.538], [5.758, 5.405, 21.863], [9.232, 4.151, 20.25], [5.412, 3.756, 18.527], [3.934, 2.577, 25.105], [1.773, 9.503, 18.089], [3.864, 6.709, 21.41], [4.569, 2.993, 15.812], [4.037, 5.083, 20.136], [3.937, 4.047, 23.714], [7.436, 4.045, 23.723], [9.118, 9.392, 20.2], [2.192, 6.534, 25.487], [2.203, 7.914, 21.743], [0.433, 4.05, 23.726], [7.433, 2.573, 25.109], [3.4, 8.342, 13.552], [5.74, 0.362, 21.856], [9.183, 6.533, 25.494], [2.142, 4.057, 20.354], [2.224, 9.254, 20.186], [5.512, 2.822, 21.283], [0.408, 3.021, 19.981], [2.135, 5.414, 21.893], [2.187, 3.725, 25.534], [7.438, 1.32, 23.523], [7.38, 6.914, 21.434], [3.942, 6.575, 23.528], [0.426, 1.324, 23.528], [9.154, 5.437, 21.817], [5.686, 5.164, 24.011], [0.431, 9.295, 23.729], [7.437, 6.573, 23.532], [6.4, 9.819, 17.886], [3.932, 9.295, 23.722], [9.182, 3.724, 25.542], [3.639, 3.144, 17.616], [3.924, 1.36, 21.291], [3.935, 7.826, 25.115], [0.424, 1.586, 21.442], [0.434, 7.828, 25.122], [9.184, 5.165, 24.018], [2.141, 0.135, 21.754], [5.685, 1.281, 25.474], [7.434, 7.825, 25.119], [3.933, 1.32, 23.523], [7.883, 0.497, 19.718], [7.436, 9.292, 23.724], [5.685, 6.531, 25.488], [0.398, 6.874, 21.451], [0.432, 2.577, 25.112], [7.473, 3.128, 20.003], [5.685, 10.409, 24.005], [0.436, 6.576, 23.537], [9.182, 8.976, 25.546], [2.182, 10.412, 24.011], [5.681, 3.723, 25.535], [5.444, 8.833, 19.482], [1.998, 4.343, 18.17], [9.189, 2.682, 21.708], [2.199, 2.65, 21.794], [2.182, 1.285, 25.479], [9.182, 10.412, 24.012], [7.438, 1.51, 21.342], [2.187, 5.166, 24.012], [5.536, 7.902, 21.37], [9.18, 1.282, 25.486], [1.68, 1.879, 17.402], [0.486, 5.548, 19.888], [5.549, 7.365, 18.001], [0.576, 7.042, 17.419], [5.887, 4.272, 20.158], [9.272, 0.151, 21.849], [4.875, 9.947, 15.222], [1.671, 8.122, 12.909], [0.992, 9.675, 12.745], [0.454, 5.164, 17.57], [0.519, 4.739, 15.927], [9.413, 4.473, 18.114], [4.002, 5.252, 16.784], [3.165, 7.972, 16.473], [5.337, 6.402, 16.506], [7.263, 5.518, 19.875], [1.525, 8.366, 16.531], [4.046, 10.326, 19.93], [10.405, 1.216, 12.331], [7.951, 10.407, 17.212], [3.379, 3.341, 12.6], [7.444, 8.302, 19.897], [9.12, 7.94, 21.729], [3.382, 2.518, 19.579], [5.024, 1.573, 13.904], [5.194, 1.273, 15.777], [0.48, 0.432, 19.619], [0.766, 10.108, 16.076], [4.218, 1.094, 17.28], [9.437, 1.336, 17.263], [5.411, 7.412, 14.892], [3.614, 7.83, 19.669], [8.07, 9.605, 15.725], [0.544, 0.589, 17.685]]}, "run_times": ["melt and quench of 2 cells with the learned potential PET-MAD, 64 runs (176 atoms): 2,081 to 5,469 s each on 4 vCPUs (AMD EPYC, Intel Xeon).", "r²SCAN relaxation, 127 runs (176 atoms): 154 to 815 s each on 16 vCPUs (AMD EPYC, Intel Xeon).", "HSE06 single point, 4 runs (176 atoms): 682 to 804 s each on 16 vCPUs (AMD EPYC, Intel Xeon)."]}